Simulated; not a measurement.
{"formula": "Zr6PdIn", "space_group": "I4/mmm", "property": "orbital make-up of the electronic states", "method": {"name": "r²SCAN, with Löwdin's projections of the states", "program": "our DFT code", "known_error": "In our tests on 61 crystals, our DFT code and VASP agreed within 0.05 eV on a centre and 1 point on a share nine times in ten, but another choice of orbitals often changes a share by 10 to 60% of itself, and typically moves a centre by 0.1 eV, or by 0.3 for an early metal's d and 0.7 for a metal's p."}, "notes": ["Our DFT code projects the states on free atoms' orbitals, made orthogonal by Löwdin's method, and our own script averages over energy, so counts and shares are approximate.", "A shell's centre is the mean energy of the middle 80% of its filled states, over all its element's atoms, and its marks are the means around their 10% and 90% points. Its count includes its share of the bonds, so a formally empty shell has one too.", "Energies are from the Fermi level, and states are counted down to −12 eV, or −17 for Zr 4d, In 5s and In 5p. A shell may have gaps between its marks, so its centre is a mean and needn't be a level. Weight in a distant band can pull a mark far out, and the centre too.", "Densities of states are of both spins, and are converged to about 5%, except beside narrow peaks and in dips. Those at the Fermi level are averaged over about 0.1 eV, so beside a steep edge they take in its tail.", "The rest of the states lies in shells that aren't named, such as most elements' outer s, or in no orbital, as between the atoms. Most metals' empty p shells aren't projected on, so their neighbours' counts and shares take in part of that weight.", "These states are calculated without spin–orbit coupling, which would split In 5p."], "structure": {"cell": {"a": 4.484, "c": 17.369}, "sites": [["Zr", "4e", 0, 0, 0.2496], ["Zr", "8g", 0, 0.5, 0.1195], ["Pd", "2a", 0, 0, 0], ["In", "2b", 0, 0, 0.5]], "relaxed_in": "r²SCAN", "starting_structure": "a calculated one from the Alexandria database"}, "values": {"filled_shells": {"Zr 4d": {"electrons_per_atom": 3.1, "centre_eV": -1.5, "lower_mark_eV": -3.3, "upper_mark_eV": -0.4}, "Pd 4d": {"electrons_per_atom": 9.2, "centre_eV": -3.29, "lower_mark_eV": -3.9, "upper_mark_eV": -1.8}, "In 5s": {"electrons_per_atom": 1.2, "centre_eV": -6.17, "lower_mark_eV": -7.4, "upper_mark_eV": -1.9}, "In 5p": {"electrons_per_atom": 2.4, "centre_eV": -2.62, "lower_mark_eV": -4.4, "upper_mark_eV": -0.5}}, "states_at_the_fermi_level_per_eV_per_atom": 0.73, "mean_states_per_eV_per_atom_in_ranges_from_the_fermi_level": {"−1.5 to 0 eV": 1.02, "−0.3 to 0 eV": 0.74, "0 to 0.3 eV": 0.87, "0 to 1.5 eV": 1.04}, "shares_at_the_fermi_level_percent": {"Zr 4d": 75, "In 5p": 7, "Pd 4d": 2, "the rest": 16}, "states_at_the_fermi_level_per_eV_per_atom_of_its_element": {"Zr 4d": 0.73, "Pd 4d": 0.11, "In 5s": 0.016, "In 5p": 0.4}}, "ground_state": {"method": "r²SCAN", "program": "our DFT code", "energy_above_hull_meV_per_atom": 86, "magnetic_order": "none"}, "notes_on_the_results": {"notes": ["Within 1.5 eV of the Fermi level the density of states, per eV and atom and averaged over about 0.1 eV, is highest (1.70) at +0.70 eV. It stays above half of that from +0.12 to +0.93 eV. Within 1.5 eV of the Fermi level it is lowest (0.73) at the Fermi level."]}, "run_times": {"this_property": ["Our DFT code, r²SCAN single point with density of states (8 atoms, 8×8×8 k-mesh, 15×15×15 k-mesh for the density of states): 26 s on 16 vCPUs (Intel Xeon)."]}}